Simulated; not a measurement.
{"formula": "BaCu3Ga2", "space_group": "Cmcm", "property": "plasma frequency and Fermi velocity", "method": {"name": "r²SCAN", "program": "The DFT code and BoltzTraP2 26.3.1", "known_error": "In our tests on 28 metals, its plasma frequencies missed the measured ones by 13% in the median and were mostly too high, most of all in the magnets Fe and FeSn, at 1.7 and 2.6 times the measured."}, "notes": ["BoltzTraP2 interpolated the bands from 1110 irreducible k-points. The sums over the Fermi surface are at 300 K, without spin–orbit coupling. The plasma frequency is Drude's, unscreened. All electrons are taken to have one mean free path λ, which isn't calculated. Correlations that make electrons heavier are left out."], "values": {"plasma_frequency_eV": 3.35, "rms_fermi_velocity_1e5_m_per_s": 4.23, "resistivity_times_mean_free_path_1e-16_ohm_m2": 20.6, "lowest_plasma_frequency_eV": 2.82, "highest_plasma_frequency_eV": 4.06, "resistivity_times_mean_free_path_along_best_axis_1e-16_ohm_m2": 15.7, "resistivity_times_mean_free_path_along_worst_axis_1e-16_ohm_m2": 25.5}, "structure": {"cell": {"a": 10.485, "b": 7.993, "c": 5.266}, "sites": [["Ba", "4c", 0, 0.1679, 0.25], ["Cu", "4c", 0, 0.578, 0.25], ["Cu", "8g", 0.1999, 0.7703, 0.25], ["Ga", "8e", 0.302, 0, 0]], "relaxed_in": "r²SCAN", "starting_structure": "a calculated one from the Alexandria database"}, "ground_state": {"method": "r²SCAN", "program": "dft", "energy_above_hull_meV_per_atom": 42, "magnetic_order": "none"}, "notes_on_the_results": {"notes": ["The plasma frequency is 4.06 eV along c, 3.02 along b and 2.82 along a, with a root mean square of 3.35. On their own k-mesh, these sums have 0.44 states per eV and atom at the Fermi level.", "The resistivity times λ is 15.7 × 10⁻¹⁶ Ω m² along c, 23.3 along b and 25.5 along a, with a harmonic mean of 20.6."]}, "run_times": {"this_property": ["r²SCAN single point with band energies, 8 runs (12 atoms, 200 k-points): from 12 s (bands at 75 k-points) to 29 s (bands at 555 k-points) on 16 vCPUs (AMD EPYC), summing to 3.0 min.", "BoltzTraP2, band interpolation and Boltzmann transport, 4 runs (12 atoms, 6 bands): from 3 s (75 irreducible k-points) to 8 s (1,110 irreducible k-points) on 4 vCPUs (AMD EPYC), summing to 19 s.", "Together these used 50 vCPU-minutes."]}}